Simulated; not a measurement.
{"formula": "CsUIrO6", "space_group": "Imma", "property": "magnetic ground state among collinear orders", "method": {"name": "r²SCAN", "program": "The DFT code, and the DFT code for spin–orbit coupling, in r²SCAN's locally collinear form", "known_error": "On insulators without a U in our tests, it told rightly whether a magnet has a net moment or is an antiferromagnet in 124 of 135, missed measured ordered moments by 0.4 μB on average, and gave an order to 9 of 22 that really have none. Its competing phases and elements may have used any of our builds. Put on one zero, their energies agreed within 0.13 meV per atom in nine of ten, but about one magnetic run in fifty ended in another state."}, "notes": ["The moments are spins alone, and a site's is that within a sphere whose radius is about 0.4 of its atom's shortest bond. That holds only a third to three quarters of a 4d or 5d ion's spin.", "The values with spin–orbit coupling rest on a further run, with no atom moved and the spins started along c. All the others leave it out.", "The ground state's two gaps alone don't show whether spin–orbit coupling has inverted the bands.", "The magnetic orders were compared without spin–orbit coupling, which is strong on Ir, and can change which is lowest."], "caution": "Some of these results are doubtful; see the notes after them.", "values": {"magnetic_order": "antiferromagnetic", "kind_of_order_is_decided_in_this_method": true, "net_moment_μB_per_formula_unit": 0.0, "site_moments_μB": {"Ir": [0.43, -0.43]}, "with_spin_orbit": {"sizes_of_spin_moments_μB": {"Ir": 0.33}, "net_spin_moment_μB_per_formula_unit": 0.21}, "without_it_on_the_same_k_points": {"sizes_of_spin_moments_μB": {"Ir": 0.43}, "net_spin_moment_μB_per_formula_unit": 0.0}, "list_of_orders": [{"order": "the ground state's order (spins opposed in all of the Ir–Ir pairs at 3.60 Å and all at 6.62 Å)", "energy_meV_per_magnetic_atom": -21}, {"order": "spins opposed in all of the Ir–Ir pairs at 3.60 Å and half at 6.62 Å", "energy_meV_per_magnetic_atom": -11.1}, {"order": "spins opposed in all of the Ir–Ir pairs at 3.60 Å and none at 6.62 Å", "energy_meV_per_magnetic_atom": -4.8}, {"order": "parallel spins", "energy_meV_per_magnetic_atom": 0}]}, "structure": {"cell": {"a": 7.192, "b": 7.871, "c": 10.664}, "sites": [["Cs", "4e", 0, 0.25, 0.6162], ["U", "4a", 0, 0, 0], ["Ir", "4c", 0.25, 0.25, 0.25], ["O", "4e", 0, 0.25, 0.2922], ["O", "4e", 0, 0.25, 0.9244], ["O", "16j", 0.2047, 0.0727, 0.1232]], "relaxed_in": "r²SCAN", "starting_structure": "a calculated one from the Alexandria database"}, "ground_state": {"method": "r²SCAN", "program": "The DFT code, and the DFT code for spin–orbit coupling, in r²SCAN's locally collinear form", "energy_above_hull_meV_per_atom": 18}, "notes_on_the_results": {"notes": ["By their coarse meshes of k-points, the list's energies can be several meV off.", "Spins are opposed in all of the Ir–Ir pairs at 3.60 Å. The spins form alternating (101) layers, 3.0 Å apart. The pairs that O bridges at over 140° are Ir–O–Ir at 3.60 Å (152°), all opposed.", "This is the lowest state found from eight collinear starts. The list's distances and energies, per Ir, are from rougher runs with fewer k-points, on the structure relaxed from parallel spins. With the two compared states relaxed and with the full k-points, this state lies 35 meV per Ir below parallel spins. The list leaves out further states, from +5.0 up.", "Without a U, the gap in r²SCAN of a compound with moments on an open d shell can be several times too narrow.", "The two runs' gaps are 0.08 eV with the coupling and 0.09 eV without it. The gap with the coupling is given as it stands, so its difference from the ground state's own gap includes the change of PAW data.", "With spin–orbit coupling, Ir's spin density can point many ways within each atom, and r²SCAN has no unique form for that. The run with it takes the locally collinear form, which follows the spin's direction at each point. The gap and Ir's spin can depend strongly on that choice, and on the code. The projected form, which is the DFT code's default and takes only the spin along one axis, tends to give narrower gaps, and the multicollinear form wider ones. None is known to be the most accurate.", "The integral of the spin density's size, whatever its direction, is 0.78 μB per formula unit with the coupling and 0.90 without it."]}}